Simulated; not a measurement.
{"formula": "K4SrNp3O12", "space_group": "Im-3m", "property": "electric field gradients and quadrupole couplings", "method": {"name": "r²SCAN+U (U = 1 eV on Np)", "program": "dft", "known_error": "In our tests on 74 crystals, none a known magnet or with a U, 83 quadrupole couplings lay typically 10% from the measured ones, but small ones can be far off, and in four salts with nearly degenerate d orbitals Fe's Mössbauer splittings were mostly 1.6 to 3 times too large."}, "notes": ["The gradients are for atoms at rest. Vzz is the tensor's principal value of largest size. A coupling is the size of eQVzz/h, for the isotope's tabulated quadrupole moment Q (Stone, IAEA, INDC(NDS)-0833, 2021). A site's number counts its element's sites in the structure's order.", "Spin–orbit coupling is left out, which can move the gradients at and beside Np. In our tests it moved some heavy elements' by next to nothing, and Bi's in Bi₂Se₃ by over half.", "The gradients are those of the magnetic state, whose order, uneven filling of the orbitals or slight distortion can give a site a gradient or an asymmetry that the structure's symmetry forbids. Where it makes a site's atoms differ, the largest is given. An NQR line leaves out the hyperfine field of that order, which would split it.", "The remaining notes are on the crystal's structure and ground state.", "The ground state's moments on neptunium are the spins alone, without the orbital moments that spin–orbit coupling brings. The real moments on neptunium, and their order, may be quite different, or they may vanish.", "With spin–orbit coupling a gap in r²SCAN+U is usually too narrow, so it needn't be nearer the real one than the gap without.", "r²SCAN+U can choose the wrong magnetic order, or give one to a crystal that really has none."], "caution": "The crystal's structure or ground state is in some doubt; see the notes after the results.", "structure": {"cell": {"a": 8.639}, "sites": [["K", "8c", 0.25, 0.25, 0.25], ["Sr", "2a", 0, 0, 0], ["Np", "6b", 0, 0.5, 0.5], ["O", "12d", 0.25, 0, 0.5], ["O", "12e", 0.2794, 0, 0]], "relaxed_in": "r²SCAN+U (U = 1 eV on Np)", "starting_structure": "a calculated one from the Alexandria database"}, "values": {"sites": {"K": {"Vzz_1e21_V_per_m2": 1.27, "asymmetry": 0.0, "Vzz_axis": "along ⟨111⟩", "isotope": "39K", "quadrupole_coupling_size_MHz": 1.85, "highest_NQR_line_MHz": 0.926}, "Sr": {"Vzz_1e21_V_per_m2": 0.0}, "Np": {"Vzz_1e21_V_per_m2": null}, "O1": {"Vzz_1e21_V_per_m2": 3.73, "asymmetry": 0.0, "isotope": "17O", "quadrupole_coupling_size_MHz": 2.31, "highest_NQR_line_MHz": 0.693}, "O2": {"Vzz_1e21_V_per_m2": 3.2, "asymmetry": 0.0, "isotope": "17O", "quadrupole_coupling_size_MHz": 1.98, "highest_NQR_line_MHz": 0.594}}}, "ground_state": {"method": "r²SCAN+U", "program": "dft", "energy_above_hull_meV_per_atom": 0, "magnetic_order": "antiferromagnetic"}, "notes_on_the_results": {"notes": ["In 10²¹ V/m², Vzz comes out as +44.0 (asymmetry 0.00) at Np. That isn't given as a value, since the f shell may be partly filled, and this calculation can't be relied on for which of its orbitals are filled.", "Among the atoms of K, Vzz lies along 4 different directions.", "The remaining notes are on the crystal's structure and ground state.", "The electrons with a U may settle in several states, and this is the lowest that a search found in this cell.", "The ground state's band edges weren't searched for again with spin–orbit coupling, so its gap with that may be too wide."]}, "run_times": {"this_property": ["r²SCAN+U single point with electric field gradients (40 atoms, 54 k-points, spin-polarised): 82 s on 16 vCPUs (Intel Xeon)."]}}